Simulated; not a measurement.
{"formula": "LaCuGa3", "space_group": "I4mm", "property": "optical response and colour of a metal", "method": {"name": "r²SCAN", "program": "dft", "known_error": "In our tests on 21 metals, its reflectance near 633 nm missed the measured one by 4 percentage points in the median, but by 19 to 28 in copper, TiN and AuAl₂, and in an earlier test by 38 in VN."}, "notes": ["The spectrum is that of independent particles, without local fields or spin–orbit coupling. The free electrons' damping isn't calculated, but taken as 0.1 eV. The transitions between bands are smeared by 0.1 eV, and their lifetimes, which would smooth peaks and dips, are left out.", "A reflectance is a flat surface's at normal incidence, and the colour is that of its mirror reflection in daylight. They and ε are means over polarisations. The film is free-standing and has that mean ε, and the sunlight is AM1.5G. The sphere is far smaller than the wavelength, and a value for a range is a mean over photon energy.", "r²SCAN puts the filled d bands of Cu too high, so any transitions from them begin too low, in a true metal by some tenths of an eV. r²SCAN misplaces the f levels of La, so the transitions from or to them are unreliable.", "The lowest plasmon is taken as the first energy at which ε₁ rises through zero with an ε₂ under 2, or under 5 if that zero is sharp. The strongest peak of energy loss can lie far higher. Over 8 eV ε₁ often grazes zero, so the plasmon can be many eV wide, and another zero could have counted. Its energy hasn't been tested against measurement."], "caution": "The crystal's structure or ground state is in some doubt; see the notes after the results.", "structure": {"cell": {"a": 4.267, "c": 10.468}, "sites": [["La", "2a", 0, 0, 0], ["Cu", "2a", 0, 0, 0.3652], ["Ga", "2a", 0, 0, 0.5965], ["Ga", "4b", 0, 0.5, 0.2494]], "relaxed_in": "r²SCAN", "starting_structure": "a measured one from the Crystallography Open Database"}, "values": {"unscreened_plasma_energy_of_free_electrons_eV": 4.72, "least_unscreened_plasma_energy_over_polarisations_eV": 4.03, "polarisation_of_plasmon_and_onset": "across c", "lowest_plasmon_eV": 13.57, "interband_onset_eV": null, "reflectance_percent": {"450 nm": 54, "550 nm": 59, "633 nm": 60, "650 nm": 60}, "permittivity_at_633_nm": {"ε1": -3.2, "ε2": 28}, "interband_ε2": {"0.5 eV": 58, "0.75 eV": 49, "1 eV": 39, "1.25 eV": 28, "1.5 eV": 24, "2 eV": 27, "3 eV": 17, "5 eV": 7.7}, "plasmonic_quality_−ε1/ε2_at_633_nm": 0.12, "colour_CIELAB": {"L*": 81, "a*": 0, "b*": 4, "C*": 4}, "sunlight_absorbed_by_an_opaque_piece_percent": 39, "daylight_through_a_10_nm_film_percent": 19, "width_of_hyperbolic_range_eV": 0.0, "absorption_of_a_small_sphere_in_water_um2_per_um3": {"400 to 700 nm": 13, "700 to 1350 nm": 4.9}, "mean_interband_ε2_from_800_to_2500_nm": 39}, "ground_state": {"method": "r²SCAN", "program": "dft", "energy_above_hull_meV_per_atom": 0, "magnetic_order": "none"}, "notes_on_the_results": {"notes": ["The free electrons' plasma energy is 4.72 eV (5.0 across c and 4.0 along c). The plasmon is given for light polarised across c, where the crystal conducts best. That polarisation's ε₁ first rises through zero at 1.49 eV, but with an ε₂ of 24 that is too damped to count as a plasmon. The lowest zero that is sharp, or has little loss, is the plasmon at 13.57 eV.", "Up to 8 eV, the mean ε₂ of the transitions between bands has a local peak of 59 at 0.6 eV. For light polarised across c, the ε₂ of the transitions between bands is already over 1 at 0.3 eV, the lowest energy that is looked at, so no onset is given. A clear window, in which it stays under 1 just above the plasmon, is looked for only where the plasmon lies under 5 eV.", "At 633 nm, by axis, ε is −5.7 + 32i across c and 1.7 + 20i along c. Depending on the polarisation, it reflects 64% across c and 52% along c, a contrast of 12 points.", "The absorption of a small sphere of it in water has no strong, clear peak between 0.5 and 5 eV, but rises to 65 μm² per μm³ by 5 eV. The sphere's plasmon needs ε₁ near −3.5 and a small ε₂.", "From 1.84 eV to 3.18 eV, ε₁ is negative for one polarisation and positive for another, and that is the widest of several such stretches. But to count as hyperbolic it has to be larger in size than ε₂ in both, and no such range is 0.05 eV wide. Within that stretch it comes nearest at 2.16 eV, where ε is −8.6 + 24i across c and 2.2 + 19i along c.", "The remaining notes are on the crystal's structure and ground state.", "Learned potentials relaxed some other structures of this formula and put them higher, and DFT didn't calculate them, so one may still be lower."]}, "run_times": {"this_property": ["r²SCAN single point with independent-particle optics (5 atoms, 600 k-points, 41 empty bands): 6.8 min on 4 vCPUs (Intel Xeon)."]}}